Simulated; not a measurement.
{"formula": "InTaO4", "space_group": "Cmmm", "property": "large polarons", "method": {"name": "r²SCAN, by Fröhlich's model and Feynman's solution of it, from the band masses, the Born charges and the vibrations at Γ", "program": "dft", "known_error": "In our tests on six simple semiconductors and halides, the electrons' coupling lay within 20% of the value that follows from measurements in five (listed by Devreese, arXiv:cond-mat/0004497) and was half of it in CuCl (whose measured phonon we took from memory), and holes, edges of d or f bands and compounds of Pb, Bi or Po weren't tested."}, "notes": ["Spin–orbit coupling is left out. Where an edge is made of the levels of In or Ta, other than s levels, it can change that carrier's mass severalfold, and the other values change with the mass.", "Masses are in electron masses, at the polar phonons' energy from each band edge, and α is the Fröhlich coupling. The model leaves out short-range forces, which can trap a carrier whatever its α.", "The remaining notes are on the crystal's structure and ground state.", "In a wide-gap oxide of Ti, V, Nb, Ta, Mo or W, the gap in r²SCAN is typically 0 to 15% below the measured edge of absorption, by our tests."], "caution": "Some of these results are doubtful; see the notes after them.", "values": {"electron_frohlich_coupling": null, "electron_polaron_binding_meV": null, "electron_polaron_mass_m_e": null, "hole_frohlich_coupling": null, "hole_polaron_binding_meV": null, "hole_polaron_mass_m_e": null, "mean_longitudinal_polar_phonon_meV": null}, "structure": {"cell": {"a": 6.754, "b": 6.981, "c": 3.144}, "sites": [["In", "2a", 0, 0, 0], ["Ta", "2c", 0.5, 0, 0.5], ["O", "4h", 0.2104, 0, 0.5], ["O", "4i", 0, 0.3185, 0]], "relaxed_in": "r²SCAN", "starting_structure": "a calculated one from the Alexandria database"}, "ground_state": {"method": "r²SCAN", "program": "dft", "energy_above_hull_meV_per_atom": 52, "magnetic_order": "none"}, "notes_on_the_results": {"notes": ["A polar vibration is so soft that the coupling depends on small errors in the forces. The lowest polar one lies at 3i cm⁻¹, and its kinetic energy is 49% Ta, 34% In and 17% O. Adding (2.5 meV)² to the square of each vibration's energy changes the coupling by more than our limit of 8%.", "ε∞ is 4.58 and ε₀ is too large to be sure of, and 1/ε∞ − 1/ε₀, as a mean over directions, is 0.218. The longitudinal polar modes that screen most lie between 8 and 97 meV. One mean stands for them only roughly. Of all this, only ε∞ counts as a value.", "Electrons, at Γ: the conductivity mass is 0.74, and α uses ⟨√m⟩² = 0.77. Summed over the polar modes, α is 3.97, and with a mean phonon of 44 meV the length √(ħ/2mω) is 10.6 Å. The polaron is bound by 184 meV, and its mass is 1.9. None of these numbers for the electrons counts as a value, since they rest on that soft vibration.", "Holes, at Γ: the conductivity mass is 2.0, and α uses ⟨√m⟩² = 2.0. Summed over the polar modes, α is 6.17, and with a mean phonon of 45 meV the length √(ħ/2mω) is 6.6 Å. The polaron is bound by 311 meV, and its mass is 15. The polaron's binding and mass are unsure, since so strongly coupled a carrier may well trap itself and hop, which a large polaron's model doesn't describe. None of these numbers for the holes counts as a value, since they rest on that soft vibration.", "The lowest vibration at Γ, at 3i cm⁻¹, is too near zero to tell whether the crystal would distort.", "The remaining notes are on the crystal's structure and ground state.", "The crystal lies 52 meV per atom above another structure of this formula, a measured one (COD 4329321) in space group P2/c."]}, "run_times": {"this_property": ["r²SCAN DFPT Γ-point phonons, permittivity and Born charges with their ground state (6 atoms, 128 k-points, further k-points of its own for the field's response): 55 s on 4 vCPUs (Intel Xeon).", "r²SCAN DFPT Γ-point phonons with their ground state (6 atoms, 512 k-points): 21 s on 16 vCPUs (Intel Xeon).", "r²SCAN single point with band energies (6 atoms, 128 k-points, bands at 56 k-points): 8 s on 4 vCPUs (Intel Xeon).", "Together these used 9.8 vCPU-minutes."]}}